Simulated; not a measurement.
{"formula": "Cs2CdGe3Se8", "space_group": "P2_12_12_1", "property": "relaxed structure and ground state", "method": {"name": "vdW-DF2", "program": "VASP 6.6.1", "in_general": "The crystal is relaxed with density functional theory in VASP, a plane-wave PAW code, using vdW-DF2, a nonlocal van der Waals functional, with spin. DFT starts from a learned potential's guess (PET-MAD or PET-OMat) where that lies near the starting structure, and from the starting structure too where the guess goes far. A few collinear magnetic orders are tried wherever a moment survives, and the relaxation keeps the starting symmetry unless such an order lowers it. All this is at 0 K, for perfectly ordered crystals, without zero-point energy, spin–orbit coupling or a Hubbard U. VASP gives the energies, forces and stresses, and our own optimiser moves the atoms and the cell, with the stress corrected for the finite cutoff."}, "values": {"volume_Å3_per_atom": 35.2, "density_g_per_cm3": 4.14, "formation_energy_eV_per_atom": -0.636, "band_gap_eV": 0.96, "least_direct_gap_eV": 0.97, "magnetic_order": "none"}, "structure": {"cell": {"a": 8.01, "b": 13.209, "c": 18.63}, "sites": [["Cs", "4a", 0.226, 0.192, 0.3462], ["Cs", "4a", 0.245, 0.1213, 0.9492], ["Cd", "4a", 0.0176, 0.0012, 0.6528], ["Ge", "4a", 0.0165, 0.529, 0.3455], ["Ge", "4a", 0.2357, 0.5545, 0.6751], ["Ge", "4a", 0.2423, 0.5634, 0.0179], ["Se", "4a", 0.0063, 0.9145, 0.2637], ["Se", "4a", -0.0008, 0.4026, 0.4478], ["Se", "4a", 0.0072, 0.1281, 0.7705], ["Se", "4a", 0.014, 0.1257, 0.533], ["Se", "4a", 0.2138, 0.3704, 0.6416], ["Se", "4a", 0.2264, 0.1366, 0.1509], ["Se", "4a", 0.232, 0.3788, 0.0501], ["Se", "4a", 0.2406, 0.3644, 0.8415]], "relaxed_in": "vdW-DF2", "starting_structure": "a measured one from the Crystallography Open Database", "before_relaxation": {"space_group": "P2_12_12_1", "cell": {"a": 7.705, "b": 12.682, "c": 17.821}, "sites": [["Cs", "4a", 0.2319, 0.1877, 0.3469], ["Cs", "4a", 0.2455, 0.1227, 0.9483], ["Cd", "4a", 0.0206, 0.0009, 0.6529], ["Ge", "4a", 0.0205, 0.527, 0.3455], ["Ge", "4a", 0.2355, 0.5508, 0.6759], ["Ge", "4a", 0.2397, 0.5618, 0.0166], ["Se", "4a", 0.002, 0.9136, 0.2626], ["Se", "4a", 0.0029, 0.4026, 0.4477], ["Se", "4a", 0.0079, 0.1244, 0.7716], ["Se", "4a", 0.0149, 0.1254, 0.5337], ["Se", "4a", 0.2187, 0.3691, 0.6398], ["Se", "4a", 0.2219, 0.1349, 0.1502], ["Se", "4a", 0.2316, 0.3803, 0.0514], ["Se", "4a", 0.2381, 0.3667, 0.8421]]}}, "measured": ["Measured at an unlisted temperature: a = 7.705 Å, b = 12.682 Å and c = 17.821 Å (Morris et al., Chemistry of Materials, 2013; COD 4001810). The relaxed volume is 13.2% larger. In the measured cell, the relaxed fractional coordinates put every atom within 0.08 Å of its measured place."], "notes_on_the_results": {"notes": ["Relaxed Cs₂CdGe₃Se₈: space group P2_12_12_1, 56 atoms in the primitive cell, 35.20 Å³ per atom, 4.14 g/cm³", "Neighbours: Cs1 has 9 Se at 3.71 to 4.35 Å [1 more Se at 4.59 Å]. Cs2 has 9 Se at 3.77 to 4.11 Å. Cd has 4 Se at 2.74 to 2.77 Å [CdSe₄ tetrahedron, angles 97 to 116°]. Ge1, Ge2 and Ge3 have 4 Se at 2.40 to 2.54 Å [GeSe₄ tetrahedron, angles 97 to 117°]. Se1 and Se7 have 2 Ge at 2.48 to 2.54 Å (83 to 102° apart) and 3 Cs at 3.89 to 4.35 Å. Se2 and Se5 have 2 Ge at 2.49 to 2.54 Å (83 to 103° apart) and 2 Cs at 3.82 to 4.19 Å. Se3 and Se6 have 1 Ge at 2.40 to 2.41 Å, 1 Cd at 2.74 to 2.76 Å (Ge–Se–Cd 97 to 102°) and 2 Cs at 3.71 to 3.93 Å. Se4 has 1 Ge at 2.41 Å, 1 Cd at 2.77 Å (Ge–Se–Cd 97°) and 3 Cs (1 at 3.97, 1 at 4.02 and 1 at 4.10 Å). Se8 has 1 Ge at 2.40 Å, 1 Cd at 2.75 Å (Ge–Se–Cd 103°) and 1 Cs at 3.79 Å. The shortest Ge–Ge distance is 3.32 Å and Cd–Ge 3.86 Å.", "Formation energy: −0.636 eV per atom, from bcc Cs (space group Im-3m), hcp Cd (space group P6_3/mmc), Ge (space group Fd-3m) and trigonal Se (space group P3_121).", "Magnetism: no moments survive from a start with parallel spins.", "Band gap (vdW-DF2): 0.96 eV, indirect, from a point near k = (0, 0.33, 0) to Γ. At their nearest, the two edges' k-points lie 0.16 Å⁻¹ apart. The least direct gap is 0.97 eV, at Γ. Here k is in the reciprocal axes of the conventional cell."]}, "run_times": {"this_calculation": ["The learned potential PET-MAD, first guess at the structure, which DFT may not use (56 atoms): 22 s on 4 vCPUs (AMD EPYC).", "VASP, vdW-DF2 single point, 2 runs (56 atoms): 12 min (4 k-points, spin-polarised, light settings) and 59 min (16 k-points) on 32 vCPUs.", "The learned potential PET-OMat, finite-difference Hessian to precondition DFT's relaxation, 3 runs (56 atoms): 14 to 19 s each on 4 vCPUs, summing to 51 s.", "VASP, vdW-DF2 relaxation, 3 runs (56 atoms): from 36 min (6 k-points, 4 steps) to 45 min (12 k-points, 4 steps) on 32 vCPUs (AMD EPYC), summing to 2.0 h.", "VASP, vdW-DF2 single point with band energies (56 atoms, 12 k-points, bands at 50 k-points): 2.0 h on 32 vCPUs (AMD EPYC).", "Together these used 167 vCPU-hours."]}}